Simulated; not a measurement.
{"formula": "Na3Mg2NpS6", "space_group": "C2/m", "property": "Bader charges", "method": {"name": "r²SCAN, with Bader's analysis of the density", "program": "our DFT code", "known_error": "In our tests on over 100 crystals, our DFT code's and VASP's mean charges of an element differed by 0.01 e in the median, and by about 0.3 e at most, in perchlorates, where our DFT code's match a calculation with all the electrons."}, "notes": ["A Bader charge is not an oxidation state: in a salt it's usually smaller, and in an alloy it also counts how the atoms share the space.", "Our own script averages the atoms' charges, and gives any maximum of the density on a bond between two like atoms of a non-metal or metalloid to those atoms.", "The values leave out spin–orbit coupling.", "The remaining notes are on the crystal's structure and ground state.", "A partly filled 5f shell has several states in r²SCAN, and a calculation can end in one that is up to 0.1 eV per atom above the lowest, with another gap and another ranking of the magnetic orders.", "The ground state's moments on neptunium are the spins alone, without the orbital moments that spin–orbit coupling brings. The real moments on neptunium, and their order, may be quite different, or they may vanish.", "r²SCAN puts the filled 5f levels of neptunium too high and the empty ones too low, so the real gap may be much wider than r²SCAN's.", "With spin–orbit coupling a gap in r²SCAN is usually too narrow, so it needn't be nearer the real one than the gap without.", "r²SCAN can choose the wrong magnetic order, or give one to a crystal that really has none."], "structure": {"cell": {"a": 6.574, "b": 11.393, "c": 6.968, "beta": 108.3}, "sites": [["Na", "2a", 0, 0, 0], ["Na", "4g", 0, 0.3321, 0], ["Mg", "4h", 0, 0.1667, 0.5], ["Np", "2d", 0, 0.5, 0.5], ["S", "4i", 0.2422, 0, 0.7201], ["S", "8j", 0.2393, 0.3342, 0.7208]], "relaxed_in": "r²SCAN", "starting_structure": "a calculated one from the Alexandria database"}, "values": {"mean_charges_e": {"Na": 0.86, "Mg": 1.71, "Np": 2.07, "S": -1.35}, "mean_basin_volumes_Å3": {"Na": 9.1, "Mg": 5.8, "Np": 17.7, "S": 31.8}}, "ground_state": {"method": "r²SCAN", "program": "our DFT code", "energy_above_hull_meV_per_atom": 19, "magnetic_order": "antiferromagnetic"}, "run_times": {"this_property": ["Our DFT code, r²SCAN single point with Bader charges (24 atoms, 96 k-points, spin-polarised): 26 s on 16 vCPUs (AMD EPYC)."]}}